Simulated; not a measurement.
{"formula": "GeSe2", "space_group": "I-42d", "property": "point defect", "of": {"defect": "Sb on Ge's site"}, "method": {"name": "r²SCAN+rVV10 supercell at one k-point, searched from several starting structures in PBEsol, corrected for its size, and set against HSE06's band edges, with the energies of the states that are stable or nearly so from a larger supercell of 96 atoms", "program": "VASP 6.6.1, with our DFT code for the band edges and the permittivity, and pydefect 0.10.1 for the correction", "known_error": "Twenty donors' levels were 0.15 eV from measured ones on average, but the seven deeper than 0.1 eV were 0.4 off and the worst 1.4; formation energies were 0.5 eV off for Schottky and Frenkel pairs, nearly all in halides, and a like calculation of neutral oxygen vacancies was 0.8 eV off; those tests had no larger supercell."}, "notes": ["Charges from +1 to −1 were calculated, in a supercell of 48 atoms whose images lie 11.6 Å apart. There, at one mean-value k-point, away from Γ, VASP relaxed seven defect structures with PBEsol, and then, with r²SCAN+rVV10, the best at each charge that the defect held. A relaxation stops, often at its first step in the second functional, once it is predicted to gain under 4 meV more in the first or 8 meV in the second, and that gain is counted. One that runs out of steps may have up to 50 meV left. The size correction (after Kumagai and Oba) uses a static permittivity of 9.4 to 10.5 by axis.", "The remaining notes are on the crystal's structure and ground state.", "The gap in r²SCAN+rVV10 is typically 20 to 30% too narrow, by our tests."], "caution": "Some of these results are doubtful; see the notes after them.", "structure": {"cell": {"a": 5.796, "c": 9.631}, "sites": [["Ge", "4a", 0, 0, 0], ["Se", "8d", 0.2475, 0.25, 0.125]], "relaxed_in": "r²SCAN+rVV10", "starting_structure": "a calculated one from the Materials Project"}, "values": {"host_band_gap_eV": 2.37, "stable_charges": [1, 0, -1], "transition_levels": [{"charges": "+1/0", "above_valence_band_eV": 1.04, "below_conduction_band_eV": 1.33}, {"charges": "0/-1", "above_valence_band_eV": 1.1, "below_conduction_band_eV": 1.27}], "formation_energy_with_fermi_level_at_valence_band_top_eV": {"+1": 0.04, "0": 1.08, "-1": 2.18}, "formation_energy_with_fermi_level_in_mid_gap_eV": 1.0, "growth_for_these_energies": {"favours_the_defect": "most", "chemical_potentials_from_elements_at_0_K_eV": {"Sb": -0.71, "Ge": -0.88}, "in_equilibrium_with": ["solid SbSe₂ (structure by analogy)"]}, "unpaired_electrons": {"+1": 0, "0": 1, "-1": 0}, "capture_of_a_carrier": {"charge_before": 0, "captures": "electron", "zero_phonon_line_eV": 1.27, "relaxation_energy_eV": 0.44, "mean_phonon_energy_meV": 20, "huang_rhys_factor": 21.9, "classical_barrier_to_nonradiative_capture_eV": 0.4, "emission_peak_if_radiative_eV": 0.83, "emission_width_at_300_K_eV": 0.36}}, "ground_state": {"method": "r²SCAN+rVV10", "program": "our DFT code", "energy_above_hull_meV_per_atom": 0, "magnetic_order": "none"}, "notes_on_the_results": {"notes": ["Aligned by the mean electrostatic potential, HSE06's valence-band top lies 0.26 eV below r²SCAN+rVV10's, and its conduction-band bottom 0.30 eV above r²SCAN+rVV10's, whose gap is 1.80 eV with the supercell's settings. Unless it is said below, a deep level stays put while those edges move, so its depth changes by that edge's shift.", "With r²SCAN+rVV10, VASP also relaxed the states that are stable or nearly so in a larger supercell, of 96 atoms whose images lie 15.1 Å apart, and corrected them likewise. That changed their energies by 0.00 eV at +1, −0.01 eV at 0 and −0.03 eV at −1. The results include those changes, while the structures, the relaxation that follows a capture and any other state's energy are the first cell's. Counting from the valence-band top, the first cell alone gave (+1/0) at 1.05 eV; (0/−1) at 1.13 eV.", "At a charge of +1, it has 4 Se at 2.53 Å, where Ge had 4 Se at 2.37 Å. At a charge of 0, with one unpaired electron and 74% of the atoms' spin on two Se and one Sb, it has 4 Se at 2.59 to 2.67 Å, where Ge had 4 Se at 2.37 Å, and lies 0.3 Å off the site. At a charge of −1, it has 4 Se at 2.64 to 2.78 Å, where Ge had 4 Se at 2.37 Å, and lies 0.6 Å off the site, and 2 Se atoms have moved 0.7 Å away from the defect's site.", "At a charge of 0 the defect can capture an electron from the conduction-band bottom, which frees 1.27 eV. The atoms then move, by 5.7 amu^½ Å in mass-weighted distance, and give 0.44 eV to phonons, so the emission peaks at 0.83 eV. Of that relaxation, 0.06 eV is the correction for the cell's size, mostly for the ions' polarisation beyond it. The motion and its forces are only those within the cell. By the forces that set off that motion, the phonons' mean energy is 20 meV, and so the Huang–Rhys factor is 22. That makes the band 0.22 eV wide at half its height in the cold, and 0.36 eV at 300 K. The two states' parabolas cross 0.40 eV up, which is the classical barrier to capture without light. Any error in HSE06's gap passes into these energies. Stiff modes rule the phonons' mean energy, so the Huang–Rhys factor is a lower bound. In our tests in GaN, this method's emission peaks were 0.15 to 0.9 eV too low.", "These further numbers aren't settled. At a charge of 0 the search for a trapped hole found one that is bound by 1.06 eV, but only 24% of it lies on its leading atom. The distortion that traps the hole costs 0.73 eV, so that its light would peak at 0.58 eV.", "With the Fermi level less than 0.19 eV below the conduction-band bottom its energy is below zero, so it would form until it had pushed the Fermi level back.", "The charge 0 is stable by only 0.03 eV, which is within this method's error, so it may not be stable at all. Only the nearest neighbours are listed, so longer bonds may be left out."]}, "run_times": {"this_property": ["Our DFT code, r²SCAN single point, 2 runs (6 atoms): 5 s (75 k-points) and 11 s (245 k-points) on 4 vCPUs (Intel Xeon 6975P-C).", "Our DFT code, r²SCAN single point with band energies, 3 runs (6 atoms): from 4 s (5×5×5 k-mesh, bands at 4 k-points) to 8 s (75 k-points, bands at 29 k-points) on 4 vCPUs, summing to 18 s.", "Our DFT code, HSE06 single point with band energies (6 atoms, 75 k-points, bands at 8 k-points): 40 s on 16 vCPUs (AMD EPYC).", "Our DFT code, r²SCAN DFPT Γ-point phonons, permittivity and Born charges with their ground state (6 atoms, 5×5×5 k-mesh, 5×5×5 k-mesh for the density and further k-points of its own for the field's response): 64 s on 4 vCPUs (Intel Xeon 6975P-C).", "pydefect, finite-size charge corrections, 16 runs: 2 to 3 s each on 4 vCPUs (AMD EPYC), summing to 36 s.", "Its runs, timed or not, include those on the perfect crystal, and any on an element, but not those behind its hull of competing phases."]}}